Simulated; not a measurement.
{"formula": "Sr3Au4Al4", "space_group": "I-43m", "property": "optical response and colour of a metal", "method": {"name": "r²SCAN", "program": "dft", "known_error": "In our tests on 21 metals, its reflectance near 633 nm missed the measured one by 4 percentage points in the median, but by 19 to 28 in copper, TiN and AuAl₂, and in an earlier test by 38 in VN."}, "notes": ["The spectrum is that of independent particles, without local fields or spin–orbit coupling. The free electrons' damping isn't calculated, but taken as 0.1 eV. The transitions between bands are smeared by 0.1 eV, and their lifetimes, which would smooth peaks and dips, are left out.", "A reflectance is a flat surface's at normal incidence, and the colour is that of its mirror reflection in daylight. They and ε are means over polarisations. The film is free-standing and has that mean ε, and the sunlight is AM1.5G. The sphere is far smaller than the wavelength, and a value for a range is a mean over photon energy. The dip is the lowest clear local minimum from 390 to 750 nm, and its place is only rough.", "r²SCAN puts the filled d bands of Au too high, so any transitions from them begin too low, in a true metal by some tenths of an eV.", "The lowest plasmon is taken as the first energy at which ε₁ rises through zero with an ε₂ under 2, or under 5 if that zero is sharp. The strongest peak of energy loss can lie far higher. Over 8 eV ε₁ often grazes zero, so the plasmon can be many eV wide, and another zero could have counted. Its energy hasn't been tested against measurement."], "caution": "The crystal's structure or ground state is in some doubt; see the notes after the results.", "values": {"unscreened_plasma_energy_of_free_electrons_eV": 3.18, "lowest_plasmon_eV": 11.04, "interband_onset_eV": null, "reflectance_percent": {"450 nm": 58, "550 nm": 58, "633 nm": 59, "650 nm": 59}, "permittivity_at_633_nm": {"ε1": -6.0, "ε2": 18}, "dip_in_reflectance": {"wavelength_nm": 490, "reflectance_percent": 52}, "interband_ε2": {"0.5 eV": 62, "0.75 eV": 36, "1 eV": 39, "1.25 eV": 32, "1.5 eV": 22, "2 eV": 17, "3 eV": 7.6, "5 eV": 5.5}, "plasmonic_quality_−ε1/ε2_at_633_nm": 0.34, "colour_CIELAB": {"L*": 80, "a*": 2, "b*": 1, "C*": 2}, "sunlight_absorbed_by_an_opaque_piece_percent": 39, "daylight_through_a_10_nm_film_percent": 29, "absorption_of_a_small_sphere_in_water_um2_per_um3": {"400 to 700 nm": 23, "700 to 1350 nm": 5.5}, "mean_interband_ε2_from_800_to_2500_nm": 37}, "structure": {"cell": {"a": 8.019}, "sites": [["Sr", "6b", 0, 0.5, 0.5], ["Au", "8c", 0.1893, 0.1893, 0.1893], ["Al", "8c", 0.3702, 0.3702, 0.3702]], "relaxed_in": "r²SCAN", "starting_structure": "a calculated one from the Alexandria database"}, "ground_state": {"method": "r²SCAN", "program": "dft", "energy_above_hull_meV_per_atom": 2, "magnetic_order": "none"}, "notes_on_the_results": {"notes": ["The mean ε₁ first rises through zero at 0.92 eV, but with an ε₂ of 37 that is too damped to count as a plasmon. The lowest zero that is sharp, or has little loss, is the plasmon at 11.04 eV.", "The mean ε₂ of the transitions between bands is already over 1 at 0.3 eV, the lowest energy that is looked at, so no onset is given. A clear window, in which it stays under 1 just above the plasmon, is looked for only where the plasmon lies under 5 eV.", "The absorption of a small sphere of it in water has no strong, clear peak between 0.5 and 5 eV, but rises to 83 μm² per μm³ by 5 eV. The sphere's plasmon needs ε₁ near −3.5 and a small ε₂.", "The remaining notes are on the crystal's structure and ground state.", "Spin–orbit coupling takes the ground state's density of states at the Fermi level from 0.76 to 0.59 per eV per atom. So large a change may come from a sharp peak, and is then unreliable."]}, "run_times": {"this_property": ["r²SCAN single point with independent-particle optics (11 atoms, 7×7×7 k-mesh, 88 empty bands): 12 min on 4 vCPUs (AMD EPYC)."]}}